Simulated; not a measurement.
{"property": "formation energy and charge levels of a defect in a 2D semiconductor or insulator", "host": "monolayer WSi₂N₄ (MoSi₂N₄ type (α₁))", "formula": "WSi2N4", "defect": "S on an inner site of N", "symbol": "S_N(inner)", "series": ["Atoms on an inner site of N, in monolayer WSi₂N₄, with what is put in changing", "Monolayers with S on the site of an anion, with the host changing"], "method": "Plane-wave PAW DFT in our DFT code, on a free-standing monolayer that repeats only in its plane, with no symmetry and no vibrations. r²SCAN+rVV10 made 69 rough relaxations in a cell of 112 sites at one k-point, from different sites, remade bonds, random moves and net spins, and from the lowest neutral shapes among 120 relaxations in a learned potential. The search had no starts from the learned potential PET-MAD. In 3,051 other cases its starts gave a neutral form over 0.1 eV (4% of a typical gap) below the other first starts' in 1.0%, and such a form of another defect in 2.4%. That test covered only neutral states. r²SCAN+rVV10 relaxed the lowest few at each charge in the main cell of 252 sites at Γ, and HSE06, which has no dispersion here, relaxed the lowest few of those, and each charge's shape at the next. r²SCAN+rVV10 also tried HSE06's lowest. rev-vdW-DF2 relaxed only r²SCAN+rVV10's lowest, or failing that HSE06's. Each of these three functionals has its own lattice, which is held. Forces were brought under 0.025 eV/Å. The charges from −2 to +2 were tried. The screened hybrid is a single point on HSE06's structure. It is r²SCAN with a share of exact exchange that follows the sheet's calculated screening, from 11% at short range to 100% at long range. Spin–orbit coupling is only in the values that name it, which are single points with any moment along the normal. Each listed charge's lowest state in the main cell was tested by our DFT code's search for lower electronic states. A charged cell is corrected to a lone defect by our own form of the dielectric-slab correction (after Komsa and others, Phys. Rev. X 4, 031044), with r²SCAN+rVV10's static polarisabilities and the far atoms' potentials.", "lab_check_and_known_error": "This kind missed its lab check for levels, sites and ionisation energies, and passed it for the type of doping. The levels were measured by tunnelling in Mo and W dichalcogenides on substrates, while these sheets are free, and are themselves uncertain by 0.1 to 0.35 eV. With spin–orbit shifts added, HSE06's one-electron levels missed 21 measured depths by 0.30 eV on average (14% of the gap, against a mark of 10%), mostly by being shallower, and ordered 87% of clearly different pairs rightly. Its charge transition levels missed 12 by 0.29 eV (15%), the screened hybrid's by 0.27 (14%), and both ordered only 55% rightly. HSE06 had the measured type of doping in 24 of 26 cases, and the site, shape or spin in 10 of 14, some of them measured on thicker crystals, and two hosts' ionisation energies missed by 3% on average. Before doubtful measurements were set aside those were 25 of 29, 10 of 15 and, for three hosts, 6%. No formation energy was checked against a measurement. In r²SCAN+rVV10, and mostly in Mo and W dichalcogenides, a cell about twice as large moved formation energies and levels by 0.02 eV on average (under 1% of the mean energy or gap), though a shallow carrier's can move by 0.2. In that functional VASP repeated 49 formation energies to 0.02 eV on average (0.7% of their mean size), and 99 levels to under 0.01 eV (0.3% of the gap). In 59 cases from across this kind, a search with three times the starts found an HSE06 state that was over 0.1 eV lower (4% of a typical gap) at 10 of 195 charges, by up to 0.85 eV, though at none in a Mo or W dichalcogenide.", "definitions": "A defect counts as named while its guests stay near their sites and no other atom leaves its own by most of a bond. Other defects of the same atoms, such as swaps, weren't searched in full. Charge transition levels are thermodynamic, between the lowest shapes and spins found at each charge, and include the weakly screened energy of charging a sheet in vacuum. Of the band gaps, only the screened hybrid's and G₀W₀'s have that energy too, so a level just beyond another method's edge (a negative depth) can be inside a free sheet's gap. The screened hybrid's depths can be a few tenths of an eV too large, as its gap is mostly wider than G₀W₀'s and lacks spin–orbit coupling. A substrate or a dielectric would narrow the gap, and make donors and acceptors shallower. A carrier spreads over the cell if its mean weight on the outer half of the atoms is over 60% of that on all. A charge that is only such a carrier isn't counted, and a method that doesn't hold a charge has no value for its levels. A defect that is positive at mid-gap acts as a donor, and one that is negative as an acceptor, while a neutral one may still be a deep trap. There two charges are given where a level lies within 0.1 eV, and a neutral defect's spread carrier counts as given up. The screening length is 2π times the in-plane polarisability. One-electron levels are Kohn–Sham eigenvalues above that method's valence band, aligned by the far atoms with no charge correction. They're among the ten bands on either side of the last filled one, less those that spread over the cell. Without spin or spin–orbit coupling each holds two electrons. HSE06's solid reservoirs have r²SCAN+rVV10's cells, which are scaled to its own minimum unless they hold layers, chains or molecules. In a limit that is rich in one of the host's elements, the monolayer sets the other's, and no further compound is considered. A method in which the monolayer is unstable against its elements has no such limits. Heights count from the bent sheet, and nearest atoms are in Å from the defect's middle, with z along the normal. Moments are Hirshfeld's. A small v is a vacancy.", "notes": ["At the charge +2, r²SCAN+rVV10 didn't hold a further hole at the defect.", "At the charge -2, r²SCAN+rVV10 didn't hold a further electron at the defect."], "host_values": {"lattice_constants_Å": {"HSE06": [2.889], "r²SCAN+rVV10": [2.892], "rev-vdW-DF2": [2.907]}, "bonds_in_HSE06_Å": {"Si–N": [1.73, 1.74], "W–N": [2.08]}, "band_gap_eV": {"HSE06": 2.64, "screened hybrid": 3.26, "r²SCAN+rVV10": 2.24, "rev-vdW-DF2": 2.08, "r²SCAN+rVV10 with spin–orbit coupling": 2.23, "G₀W₀ from r²SCAN, on HSE06's structure": 3.07}, "valence_band_from_the_vacuum_eV": {"HSE06": -5.48, "screened hybrid": -5.79, "r²SCAN+rVV10": -5.22, "rev-vdW-DF2": -5.35, "r²SCAN+rVV10 with spin–orbit coupling": -5.22}, "static_screening_length_in_r²SCAN+rVV10_Å": 46.8, "formation_energy_eV_per_formula_unit": {"HSE06": -7.08, "r²SCAN+rVV10": -7.95, "rev-vdW-DF2": -7.24}}, "formation_energy_when_neutral_eV": {"from α-S and N₂ gas": {"HSE06": 3.33, "r²SCAN+rVV10": 3.46, "rev-vdW-DF2": 3.21}}, "charge_with_the_Fermi_level_at_mid_gap": {"HSE06": "0", "screened hybrid": "0", "r²SCAN+rVV10": "0", "rev-vdW-DF2": "-1"}, "charges_stable_within_the_gap": {"HSE06": [1, 0, -1], "screened hybrid": [1, 0, -1]}, "charge_transition_levels": [{"transition": "(+1/0)", "from_the_vacuum_eV": {"HSE06": -4.54, "screened hybrid": -4.58, "r²SCAN+rVV10": -4.62, "rev-vdW-DF2": -4.82, "r²SCAN+rVV10 with spin–orbit coupling": -4.62}, "above_the_valence_band_eV": {"HSE06": 0.95, "screened hybrid": 1.21, "r²SCAN+rVV10": 0.6, "rev-vdW-DF2": 0.52, "r²SCAN+rVV10 with spin–orbit coupling": 0.6}, "below_the_conduction_band_eV": {"HSE06": 1.69, "screened hybrid": 2.05, "r²SCAN+rVV10": 1.64, "rev-vdW-DF2": 1.55, "r²SCAN+rVV10 with spin–orbit coupling": 1.63}}, {"transition": "(0/-1)", "from_the_vacuum_eV": {"HSE06": -3.94, "screened hybrid": -3.83, "r²SCAN+rVV10": -3.89, "rev-vdW-DF2": -4.41, "r²SCAN+rVV10 with spin–orbit coupling": -3.9}, "above_the_valence_band_eV": {"HSE06": 1.54, "screened hybrid": 1.97, "r²SCAN+rVV10": 1.33, "rev-vdW-DF2": 0.94, "r²SCAN+rVV10 with spin–orbit coupling": 1.32}, "below_the_conduction_band_eV": {"HSE06": 1.1, "screened hybrid": 1.29, "r²SCAN+rVV10": 0.92, "rev-vdW-DF2": 1.14, "r²SCAN+rVV10 with spin–orbit coupling": 0.91}}], "agreement_of_the_methods": "HSE06, r²SCAN+rVV10 and rev-vdW-DF2 agree on the sign of the formation energy from the elements, and span 0.25 eV, or 7% of the largest. HSE06, screened hybrid, r²SCAN+rVV10 and rev-vdW-DF2 disagree on its charge at mid-gap. From the vacuum, the 4 functionals' (+1/0) levels span 0.28 eV, or 11% of HSE06's gap. From the vacuum, the 4 functionals' (0/-1) levels span 0.58 eV, or 22% of HSE06's gap.", "states": [{"charge": 1, "method": "HSE06", "net_spin_μB": 0, "structure": "One S lies 0.16 Å outwards from a site of N, with 1 Si at 2.11 Å and 3 W at 2.27 Å. From it, that site's other neighbours are 1 N at 2.68 Å.", "Bader_charges_e": ["S -1.10"], "one_electron_levels_in_the_gap_eV": {"HSE06": [], "r²SCAN+rVV10 with spin–orbit coupling": []}, "charge_correction_eV": 1.15, "nearest_atoms": ["S 0.00 0.00 1.43", "Si 0.00 0.00 3.54", "W 0.00 -1.73 -0.04", "W -1.50 0.86 -0.04", "W 1.50 0.86 -0.04", "N 0.00 0.00 -1.26", "N 1.49 -0.86 3.63", "N 0.00 1.72 3.63", "N -1.49 -0.86 3.63", "N -1.44 2.51 1.25", "N 1.45 -2.50 1.25", "N 2.90 -0.01 1.25", "N -2.90 -0.01 1.25", "N -1.45 -2.50 1.25", "N 1.44 2.51 1.25"]}, {"charge": 0, "method": "HSE06", "net_spin_μB": 1, "structure": "One Si lies 1.12 Å outwards from a site of Si, with 3 N at 1.80 Å. One S lies 0.25 Å outwards from a site of N, with 3 W at 2.29 Å. From it, that site's other neighbours are 1 N at 2.76 Å. Those two sites are 1.74 Å apart, one above the other.", "largest_moments_μB": ["Si 0.66", "N 0.07", "N 0.07", "N 0.07"], "Bader_charges_e": ["Si +2.37", "S -0.83"], "one_electron_levels_in_the_gap_eV": {"HSE06": ["2.39: down, empty, 64% on Si, 32% on N, 5% on W"], "r²SCAN+rVV10 with spin–orbit coupling": ["2.04: empty"]}, "nearest_atoms": ["Si 0.00 0.00 4.12", "S 0.00 0.00 1.51", "N 1.50 -0.86 3.62", "N -1.50 -0.86 3.62", "N 0.00 1.73 3.62", "W 0.00 -1.71 -0.03", "W -1.48 0.85 -0.03", "W 1.48 0.85 -0.03", "N 0.00 0.00 -1.25", "Si -1.43 2.50 3.00", "Si 1.45 -2.49 3.00", "Si 2.88 -0.01 3.00", "Si 1.43 2.50 3.00", "Si -2.88 -0.01 3.00", "Si -1.45 -2.49 3.00", "N -1.44 2.51 1.25", "N 1.45 -2.51 1.25", "N 2.90 0.00 1.25", "N 1.44 2.51 1.25", "N -2.90 0.00 1.25", "N -1.45 -2.51 1.25"], "next_states_found": [{"higher_by_eV": {"HSE06": 1.24}, "net_spin_μB": 1, "structure": "One S lies 0.15 Å outwards from a site of N, with 1 Si at 2.10 Å and 3 W at 2.27 Å. From it, that site's other neighbours are 1 N at 2.67 Å."}]}, {"charge": -1, "method": "HSE06", "net_spin_μB": 0, "structure": "One Si lies 1.54 Å outwards from a site of Si, with 3 N at 1.95 Å. One S lies 0.28 Å outwards from a site of N, with 3 W at 2.31 Å. From it, that site's other neighbours are 1 N at 2.78 Å. Those two sites are 1.74 Å apart, one above the other.", "Bader_charges_e": ["Si +1.62", "S -0.75"], "one_electron_levels_in_the_gap_eV": {"HSE06": ["0.23: filled, 44% on Si, 34% on N, 20% on W"], "r²SCAN+rVV10 with spin–orbit coupling": ["0.32 (×2): filled"]}, "charge_correction_eV": 1.21, "nearest_atoms": ["Si 0.00 0.00 4.54", "S 0.00 0.00 1.54", "N 1.50 -0.87 3.64", "N 0.00 1.73 3.63", "N -1.50 -0.87 3.64", "W 0.00 -1.70 -0.01", "W -1.47 0.85 -0.01", "W 1.47 0.85 -0.01", "N 0.00 0.00 -1.24", "Si -1.41 2.48 3.02", "Si 1.44 -2.46 3.02", "Si 2.85 -0.02 3.02", "Si 1.41 2.48 3.02", "Si -2.85 -0.02 3.02", "Si -1.44 -2.46 3.02", "N -1.45 2.51 1.26", "N 1.45 2.51 1.26", "N 1.45 -2.51 1.26", "N 2.90 0.00 1.26", "N -2.90 0.00 1.26", "N -1.45 -2.51 1.26"]}], "run_times": ["r²SCAN+rVV10 single point in our DFT code (112 atoms): 21 s on 4 vCPUs (AMD EPYC).", "r²SCAN+rVV10 rough relaxations of the search, up to eight in turn, in our DFT code, 16 runs (112 atoms): 140 to 11,173 s each on 4 vCPUs (AMD EPYC 9755).", "relaxations with a learned potential, and not DFT (112 atoms): 4 s on one shared H100.", "r²SCAN+rVV10 single point in our DFT code, 5 runs (252 atoms): 49 to 371 s each on 16 vCPUs (AMD EPYC, AMD EPYC 9755).", "r²SCAN+rVV10 relaxation in our DFT code, 6 runs (252 atoms): 143 to 845 s each on 16 vCPUs (AMD EPYC 9755, Intel Xeon 6975P-C).", "HSE06 single point in our DFT code (252 atoms): 15 s on one H200.", "HSE06 relaxation in our DFT code, 7 runs (252 atoms): 15 to 38 s each on one H100.", "HSE06 search for a lower electronic state in our DFT code, 3 runs (252 atoms): 46 to 76 s each on one H100.", "r²SCAN+rVV10 search for a lower electronic state in our DFT code, 3 runs (252 atoms): 524 to 1,061 s each on 16 vCPUs (AMD EPYC 9755).", "screened hybrid single point in our DFT code (252 atoms): 31 s on one H200.", "screened hybrid single point with a search for a lower electronic state in our DFT code, 3 runs (252 atoms): 50 to 115 s each on one H100.", "rev-vdW-DF2 single point in our DFT code (252 atoms): 57 s on 16 vCPUs (AMD EPYC).", "rev-vdW-DF2 relaxation with a search for a lower electronic state in our DFT code, 3 runs (252 atoms): 218 to 454 s each on 16 vCPUs (AMD EPYC 9755).", "r²SCAN+rVV10 spin–orbit single point in our DFT code (252 atoms): 18 s on one H200.", "r²SCAN+rVV10 spin–orbit single point with a search for a lower electronic state in our DFT code, 3 runs (252 atoms): 25 to 42 s each on one H100."]}